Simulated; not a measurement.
{"formula": "C3H6Cl4CuN2O", "space_group": "P2_1/c", "property": "band gap", "method": {"name": "HSE06, without phonons or spin–orbit coupling", "program": "dft", "known_error": "In our tests on nine magnetic oxides of copper, HSE06's gap was always wider than the measured one, by 1.4 eV on average."}, "notes": ["Excitations within a partly filled d shell can absorb light far below this gap.", "Coordinates of k are in the reciprocal axes of the conventional cell.", "The remaining notes are on the crystal's structure and ground state.", "r²SCAN binds monovalent Cu in oxides too weakly against divalent Cu and the metal, by about 0.1 eV for each Cu atom in our test against measurement. So it makes Cu₂O unstable against CuO and Cu, though the real one is stable. r²SCAN binds monovalent Cu in halides too weakly against divalent Cu and the metal, by 0.3 to 0.5 eV for each Cu atom in our tests against measurement. So it makes the real CuCl, CuBr and CuI unstable, and halides with less Cu too stable.", "r²SCAN+rVV10 can choose the wrong magnetic order, or give one to a crystal that really has none."], "values": {"band_gap_eV": 3.11, "gap_type": "indirect, but nearly direct", "valence_top_at": "zone-boundary point k = (0.5, 0, 0)", "conduction_bottom_at": "zone-boundary point k = (0, 0.5, 0.5)", "least_direct_gap_eV": 3.12, "least_direct_gap_at": "zone-boundary point k = (0.5, 0, 0)", "sizes_of_the_largest_moments_within_atomic_spheres_μB": {"Cu": 0.7}}, "structure": {"cell": {"a": 8.972, "b": 13.696, "c": 7.177, "beta": 98.07}, "sites": [["Cu", "4e", 0.0863, 0.239, 0.3242], ["C", "4e", 0.3024, 0.5557, 0.171], ["C", "4e", 0.4194, 0.6139, 0.1414], ["C", "4e", 0.4867, 0.5239, 0.7326], ["O", "4e", 0.0952, 0.1131, 0.8506], ["N", "4e", 0.3637, 0.0295, 0.7498], ["N", "4e", 0.4508, 0.0629, 0.2979], ["H", "4e", 0.0095, 0.081, 0.7773], ["H", "4e", 0.0902, 0.097, 0.9832], ["H", "4e", 0.1826, 0.5674, 0.1451], ["H", "4e", 0.3025, 0.0881, 0.7834], ["H", "4e", 0.3422, 0.0858, 0.3014], ["H", "4e", 0.4231, 0.6859, 0.0829], ["Cl", "4e", 0.0979, 0.0727, 0.2829], ["Cl", "4e", 0.1038, 0.741, 0.916], ["Cl", "4e", 0.2969, 0.2404, 0.5417], ["Cl", "4e", 0.364, 0.6098, 0.643]], "relaxed_in": "r²SCAN+rVV10", "starting_structure": "a measured one from the Crystallography Open Database"}, "ground_state": {"method": "r²SCAN+rVV10", "program": "dft", "energy_above_hull_meV_per_atom": 147, "band_gap_eV": 1.13, "magnetic_order": "antiferromagnetic"}, "run_times": {"this_property": ["HSE06 single point with band energies (68 atoms, 12 k-points, bands at 7 k-points, spin-polarised): 3.0 min on 32 vCPUs (AMD EPYC)."]}}